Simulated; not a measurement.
{"formula": "CrMnAs", "space_group": "P4/nmm", "property": "electric field gradients and quadrupole couplings", "method": {"name": "r²SCAN", "program": "dft", "known_error": "In our tests on 74 crystals, none a known magnet or with a U, 83 quadrupole couplings lay typically 10% from the measured ones, but small ones can be far off, and in four salts with nearly degenerate d orbitals Fe's Mössbauer splittings were mostly 1.6 to 3 times too large."}, "notes": ["The gradients are for atoms at rest. Vzz is the tensor's principal value of largest size. A coupling is the size of eQVzz/h, for the isotope's tabulated quadrupole moment Q (Stone, IAEA, INDC(NDS)-0833, 2021).", "The gradients are those of the magnetic state, whose order, uneven filling of the orbitals or slight distortion can give a site a gradient or an asymmetry that the structure's symmetry forbids. Where it makes a site's atoms differ, the largest is given. An NQR line leaves out the hyperfine field of that order, which would split it.", "The remaining notes are on the crystal's structure and ground state.", "r²SCAN puts the magnetic metals Cr, Fe and Co too low in energy beside many of their compounds, so one that has been made can seem unstable, most of all where that element is among its competing phases.", "r²SCAN can give a metal moments that are too large, or that the real one lacks, and can choose the wrong order.", "r²SCAN's large moments on Cr or Mn made several metals' volumes over 5% too large in our tests."], "caution": "Some of these results are doubtful; see the notes after them.", "values": {"sites": {"Cr": {"Vzz_1e21_V_per_m2": -1.81, "asymmetry": 0.83, "isotope": "53Cr", "quadrupole_coupling_size_MHz": 6.58, "highest_NQR_line_MHz": 3.64}, "Mn": {"Vzz_1e21_V_per_m2": -3.51, "asymmetry": 0.34, "isotope": "55Mn", "quadrupole_coupling_size_MHz": 28.0, "highest_NQR_line_MHz": 8.23}, "As": {"Vzz_1e21_V_per_m2": -3.4, "asymmetry": 0.77, "Vzz_axis": "along c (towards a neighbouring Mn)", "isotope": "75As", "quadrupole_coupling_size_MHz": 25.5, "highest_NQR_line_MHz": 14.0}}}, "structure": {"origin_choice": 2, "cell": {"a": 3.883, "c": 6.407}, "sites": [["Cr", "2a", 0.75, 0.25, 0], ["Mn", "2c", 0.25, 0.25, 0.3387], ["As", "2c", 0.25, 0.25, 0.733]], "relaxed_in": "r²SCAN", "starting_structure": "a calculated one from the Open Quantum Materials Database"}, "ground_state": {"method": "r²SCAN", "program": "dft", "energy_above_hull_meV_per_atom": 33, "magnetic_order": "antiferromagnetic"}, "notes_on_the_results": {"notes": ["By Löwdin's projections, As's p orbital along the axis of Vzz holds 1.45 electrons, and the two across it 1.41 each on average. These counts move charge from anions to cations, so they compare only between sites with like neighbours, and to about 0.03 electron. In our tests an imbalance of under 0.2 electron followed the gradient poorly.", "At Cr and Mn, a coarser mesh of k-points may change the gradient by up to a quarter, or by 0.04 × 10²¹ V/m² where it is small.", "Where the asymmetry is near 1, Vzz's sign and axis say little.", "The remaining notes are on the crystal's structure and ground state.", "In its magnetic order, a distortion strains the crystal by up to 0.5% and shifts atoms by up to 0.05 Å, which is averaged out in the structure that is given."]}, "run_times": {"this_property": ["r²SCAN single point with electric field gradients, 2 runs (6 atoms, spin-polarised): 61 s (1,848 k-points) and 1.9 min (4,050 k-points) on 16 vCPUs (AMD EPYC).", "r²SCAN single point (6 atoms, 972 k-points, spin-polarised): 2.1 min on 4 vCPUs (AMD EPYC).", "Together these used 56 vCPU-minutes."]}}